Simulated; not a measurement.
{"material": "amorphous SiO₂/largely crystalline HfO₂ with an oxide layer of 75% P and 25% La", "family": "dipole layers between amorphous silica and largely crystalline hafnia", "design": {"dopant": "La", "codopant": "P", "share": 75}, "added_cations_1e14_per_cm2": {"La": 1.81, "P": 5.44}, "method": "Learned potentials made this structure. NEP89 quenched the two films, and PET-MAD relaxed them, and then, with every mass set to 25 u, melted the middle of the stack at 5000 K, held it at 3200 K for 4.5 ps, cooled it to 1400 K in 9 ps and then to 100 K, and relaxed it. r²SCAN at 500 eV (PAW, Γ point, dipole correction) then relaxed it for up to 12 steps, towards 0.12 eV/Å. Atoms tagged 0 stayed where the potentials put them, and those tagged 2 moved as one body. The undoped stacks' and crystalline oxides' values were calculated beforehand in the DFT code, with the same PAW files. A threshold shift is the vacuum step of a blank, which is the same stack with a layer of HfO₂, less this stack's. In trials with P alone, no chain of bonds joined the silica to the hafnia in 3 of 16 cells. The shift of such a cell is that of two separate faces with the oxide between them, and not of a bonded gate stack.", "check_against_measurements": "This method missed its check: for six elements, differences between mean shifts were 0.32 V off, where 0.25 was allowed and predicting no change gives 0.44. That supports a large change's direction, and not its size. The other quantities are unchecked. No measured shift was compared for P.", "limits": "There is no silicon channel, gate metal or fixed charge, and the layer was put at the interface by hand. The potentials have no explicit long-range electrostatics. PET-MAD's energies favour large dipoles more than r²SCAN's do, so it probably exaggerates differences between layers. The slab's free faces can set its gap. The melt's height is fixed by an assumed volume for each oxide, which the added thickness mostly repeats.", "note": "This is one small glass. Its step scatters from glass to glass by 0.6 to 1.2 V, depending on the layer, so only the mean of many is a prediction. A state's shares are as the DFT code divides it among the atoms, and another division would give other shares.", "zero_of_the_shifts": "The blank only adds HfO₂ to HfO₂, which should shift nothing, yet its vacuum step lies 0.26 ± 0.05 V from that of the stack with no layer, for an unknown cause. So the zero of these shifts is unsure by about that much, and those from the blank were mostly more negative than the measured ones.", "threshold_shift_of_all_cells_V": {"mean": -0.51, "standard_error": 0.103, "cells": 127, "mean_from_the_stack_with_no_layer": -0.246}, "r2SCAN": {"vacuum_step_hafnia_less_silica_eV": -0.219, "slab_gap_eV": 3.614, "highest_filled_state_shares": {"O": 0.96, "Si": 0.0, "Hf": 0.04, "P": 0.0, "La": 0.0}, "lowest_empty_state_shares": {"O": 0.7, "Si": 0.25, "Hf": 0.01, "P": 0.0, "La": 0.04}, "threshold_shift_V": -0.872, "largest_force_left_eV_per_angstrom": 0.089, "dopants": {"La": {"effective_coordination_number": 4.73, "oxygen_bond_angstrom": 2.367, "share_of_its_oxygens_on_Si": 0.0, "share_of_its_oxygens_on_Hf": 0.55}, "P": {"effective_coordination_number": 3.9, "oxygen_bond_angstrom": 1.536, "share_of_its_oxygens_on_Si": 0.0, "share_of_its_oxygens_on_Hf": 0.59}}, "Si_O_Si_bridges": 48, "oxygens_on_one_Si": 0, "O_O_bonds": 0}, "structure_from_the_learned_potentials": {"cell_angstrom": [10.5, 10.5, 30.0], "elements": "O O O Si O O Si Si O O O O O O Si O O Si Si O O O Si O O Si Si Si Si O O O Si Si O O O O O O O O O Si O Si O O O O O O Si Si Si O Si O Si O Si O O Si O Si Si O O O O O O O Hf Hf O O O Hf O O O Hf O Hf Hf O O O O Hf O Hf O O Hf O Hf O Hf O O Hf O Hf O O O O O O Hf O O O O Hf Hf Hf O O O O O Hf O Hf O O O Hf Hf Hf O O Hf O Hf O O O O O O O O O O O O P P O O P O P O La O O O O O La P O O P", "tags": "01010100010011000111100111110000001010000111001100110011100000001111001121211112211112222111111121111222212212222111221122211112121121122122112111111111111111111111111111", "positions_angstrom": [[1.491, 1.993, 8.648], [2.375, 4.152, 10.04], [9.067, 2.102, 5.142], [4.632, 9.287, 11.574], [9.126, 8.83, 7.299], [2.644, 5.728, 12.085], [10.117, 4.784, 8.023], [3.852, 3.66, 6.311], [1.049, 8.034, 7.366], [4.739, 8.822, 10.027], [8.272, 7.332, 5.299], [5.706, 0.946, 7.869], [7.368, 2.16, 9.57], [0.387, 10.099, 8.889], [5.2, 6.271, 6.925], [8.322, 10.027, 5.104], [3.523, 3.583, 7.871], [0.713, 0.966, 9.646], [2.161, 4.232, 11.639], [0.582, 4.114, 11.873], [8.811, 8.845, 11.578], [2.605, 4.09, 5.398], [10.39, 8.672, 8.302], [1.675, 0.735, 10.961], [9.313, 6.188, 11.592], [8.441, 2.102, 10.786], [7.582, 9.862, 11.253], [9.729, 4.665, 11.202], [1.323, 4.971, 5.773], [8.034, 4.657, 5.496], [4.728, 7.453, 5.919], [4.507, 6.543, 8.373], [7.152, 0.854, 8.62], [3.943, 8.838, 6.215], [2.61, 7.388, 9.953], [4.949, 4.838, 6.221], [10.002, 4.686, 9.6], [9.481, 3.463, 7.319], [6.614, 1.457, 5.423], [8.233, 0.871, 7.401], [0.058, 4.29, 5.033], [7.359, 10.073, 9.638], [6.252, 3.65, 15.959], [3.846, 7.883, 9.025], [1.112, 4.947, 7.401], [1.286, 8.006, 5.754], [9.858, 1.612, 10.214], [3.753, 1.95, 9.928], [4.82, 10.1, 5.788], [6.773, 6.34, 7.186], [8.564, 3.547, 11.495], [10.042, 7.736, 9.567], [9.26, 3.594, 5.702], [5.319, 1.043, 6.278], [2.767, 2.93, 9.069], [3.558, 8.255, 12.25], [3.087, 1.454, 11.319], [9.29, 6.03, 7.384], [9.034, 8.709, 5.675], [0.013, 8.662, 5.025], [8.076, 6.075, 6.302], [2.578, 8.879, 5.365], [1.52, 6.485, 5.276], [8.101, 0.973, 5.778], [6.211, 9.386, 12.032], [2.41, 7.272, 11.573], [9.885, 7.656, 11.175], [0.878, 7.791, 11.855], [3.565, 8.89, 7.794], [4.25, 2.17, 5.882], [4.122, 0.343, 11.929], [7.86, 0.917, 11.802], [6.985, 5.396, 24.268], [7.293, 7.612, 20.557], [4.272, 5.633, 24.368], [9.776, 3.94, 18.225], [2.673, 5.141, 18.884], [1.104, 0.278, 18.151], [0.32, 3.459, 19.961], [4.389, 1.73, 24.407], [8.296, 0.281, 24.41], [4.479, 7.225, 20.119], [6.89, 1.685, 18.066], [9.13, 8.28, 20.652], [7.888, 4.216, 18.544], [7.054, 7.323, 23.582], [1.49, 3.589, 22.799], [5.351, 7.346, 24.801], [0.07, 3.513, 24.387], [4.71, 3.075, 19.367], [3.41, 9.407, 22.227], [4.476, 5.038, 20.442], [4.04, 9.218, 16.421], [5.69, 8.722, 20.485], [8.209, 1.43, 21.909], [9.384, 1.854, 18.641], [9.647, 9.103, 24.203], [1.743, 7.818, 18.705], [6.082, 3.731, 18.022], [9.349, 10.28, 20.118], [4.219, 1.143, 19.452], [8.113, 8.081, 24.975], [8.4, 6.206, 22.437], [9.263, 5.133, 23.962], [5.78, 1.98, 22.975], [7.806, 1.004, 19.836], [2.803, 2.14, 23.326], [4.983, 5.42, 22.553], [1.272, 10.046, 20.91], [2.418, 5.046, 23.805], [3.067, 0.022, 24.567], [8.572, 9.037, 22.493], [6.474, 3.902, 22.82], [9.047, 8.129, 18.398], [2.526, 1.578, 20.176], [5.996, 0.389, 20.798], [10.346, 6.793, 24.448], [4.262, 8.96, 24.037], [0.377, 7.194, 17.433], [8.361, 1.358, 16.531], [4.72, 3.68, 24.882], [5.58, 0.041, 24.528], [8.108, 3.32, 23.866], [4.013, 9.592, 19.496], [2.55, 6.64, 21.376], [1.146, 5.391, 20.362], [5.418, 5.476, 18.634], [9.474, 1.825, 23.744], [10.387, 5.792, 18.853], [0.295, 0.375, 24.355], [9.095, 3.354, 16.201], [0.558, 1.26, 19.923], [6.916, 0.14, 22.902], [2.511, 8.487, 20.399], [10.29, 0.838, 16.067], [2.966, 7.373, 24.263], [1.776, 0.244, 22.834], [2.66, 4.152, 21.243], [1.382, 6.85, 23.056], [5.887, 8.794, 22.634], [0.415, 1.788, 22.165], [0.239, 5.113, 22.3], [0.924, 8.819, 23.171], [7.056, 9.618, 18.974], [0.57, 8.977, 16.439], [7.537, 1.297, 14.821], [5.606, 6.043, 15.325], [7.887, 5.138, 14.789], [3.967, 1.042, 17.46], [3.748, 4.326, 16.796], [2.165, 0.316, 15.874], [9.314, 4.674, 15.343], [3.729, 0.172, 16.22], [6.751, 7.781, 17.327], [6.295, 4.132, 20.927], [6.327, 4.8, 14.908], [9.648, 5.684, 16.473], [2.412, 4.687, 17.376], [1.266, 3.7, 17.317], [4.477, 7.006, 17.208], [8.17, 9.834, 16.797], [10.264, 4.563, 14.245], [1.954, 6.051, 16.696], [5.92, 4.187, 13.579], [2.903, 2.836, 12.226], [5.869, 1.852, 13.664], [0.856, 10.464, 16.686], [4.397, 0.796, 15.017], [0.296, 7.319, 21.02], [7.737, 8.786, 17.808]]}, "structure_after_r2SCAN": {"cell_angstrom": [10.5, 10.5, 30.0], "elements": "O O O Si O O Si Si O O O O O O Si O O Si Si O O O Si O O Si Si Si Si O O O Si Si O O O O O O O O O Si O Si O O O O O O Si Si Si O Si O Si O Si O O Si O Si Si O O O O O O O Hf Hf O O O Hf O O O Hf O Hf Hf O O O O Hf O Hf O O Hf O Hf O Hf O O Hf O Hf O O O O O O Hf O O O O Hf Hf Hf O O O O O Hf O Hf O O O Hf Hf Hf O O Hf O Hf O O O O O O O O O O O O P P O O P O P O La O O O O O La P O O P", "tags": "01010100010011000111100111110000001010000111001100110011100000001111001121211112211112222111111121111222212212222111221122211112121121122122112111111111111111111111111111", "positions_angstrom": [[1.491, 1.993, 8.648], [2.347, 4.148, 10.045], [9.067, 2.102, 5.142], [4.625, 9.288, 11.574], [9.126, 8.83, 7.299], [2.664, 5.733, 12.075], [10.117, 4.784, 8.023], [3.852, 3.66, 6.311], [1.049, 8.034, 7.366], [4.727, 8.828, 10.024], [8.272, 7.332, 5.299], [5.706, 0.946, 7.869], [7.367, 2.156, 9.566], [0.389, 10.101, 8.875], [5.2, 6.271, 6.925], [8.322, 10.027, 5.104], [3.523, 3.583, 7.871], [0.707, 0.966, 9.645], [2.15, 4.239, 11.648], [0.572, 4.18, 11.921], [8.808, 8.848, 11.564], [2.605, 4.09, 5.398], [10.39, 8.672, 8.302], [1.682, 0.722, 10.943], [9.282, 6.197, 11.572], [8.433, 2.097, 10.795], [7.581, 9.871, 11.255], [9.714, 4.673, 11.211], [1.323, 4.971, 5.773], [8.034, 4.657, 5.496], [4.728, 7.453, 5.919], [4.507, 6.543, 8.373], [7.152, 0.854, 8.62], [3.943, 8.838, 6.215], [2.602, 7.391, 9.95], [4.949, 4.838, 6.221], [10.024, 4.691, 9.602], [9.481, 3.463, 7.319], [6.614, 1.457, 5.423], [8.233, 0.871, 7.401], [0.058, 4.29, 5.033], [7.353, 10.071, 9.632], [5.973, 3.207, 16.048], [3.84, 7.882, 9.029], [1.112, 4.947, 7.401], [1.286, 8.006, 5.754], [9.851, 1.609, 10.207], [3.75, 1.963, 9.937], [4.82, 10.1, 5.788], [6.773, 6.34, 7.186], [8.556, 3.555, 11.457], [10.045, 7.737, 9.562], [9.26, 3.594, 5.702], [5.319, 1.043, 6.278], [2.761, 2.934, 9.076], [3.546, 8.262, 12.244], [3.079, 1.457, 11.323], [9.29, 6.03, 7.384], [9.034, 8.709, 5.675], [0.013, 8.662, 5.025], [8.076, 6.075, 6.302], [2.578, 8.879, 5.365], [1.52, 6.485, 5.276], [8.101, 0.973, 5.778], [6.203, 9.385, 12.017], [2.404, 7.273, 11.574], [9.874, 7.658, 11.172], [0.869, 7.774, 11.848], [3.565, 8.89, 7.794], [4.25, 2.17, 5.882], [4.113, 0.343, 11.93], [7.869, 0.91, 11.804], [6.867, 4.994, 24.48], [7.103, 7.23, 20.801], [4.155, 5.231, 24.58], [9.569, 3.561, 18.383], [2.501, 4.725, 19.094], [0.863, -0.157, 18.325], [0.093, 3.084, 20.155], [4.272, 1.328, 24.62], [8.179, -0.121, 24.622], [4.294, 6.847, 20.305], [6.664, 1.295, 18.275], [8.951, 7.883, 20.841], [7.667, 3.854, 18.566], [6.937, 6.921, 23.794], [1.373, 3.187, 23.011], [5.234, 6.944, 25.013], [-0.047, 3.111, 24.599], [4.559, 2.666, 19.583], [3.295, 8.983, 22.415], [4.332, 4.603, 20.666], [3.776, 8.818, 16.527], [5.508, 8.341, 20.728], [8.084, 1.034, 22.113], [9.181, 1.478, 18.812], [9.53, 8.701, 24.415], [1.659, 7.421, 18.841], [5.818, 3.337, 18.15], [9.174, 9.884, 20.32], [4.055, 0.737, 19.547], [7.996, 7.679, 25.187], [8.282, 5.804, 22.649], [9.145, 4.73, 24.174], [5.662, 1.577, 23.187], [7.627, 0.61, 20.046], [2.686, 1.737, 23.538], [4.865, 5.018, 22.765], [1.155, 9.696, 21.11], [2.301, 4.643, 24.017], [2.95, -0.38, 24.779], [8.454, 8.634, 22.705], [6.357, 3.499, 23.032], [8.866, 7.714, 18.584], [2.345, 1.216, 20.184], [5.853, -0.021, 21.022], [10.228, 6.39, 24.66], [4.145, 8.558, 24.249], [0.266, 6.77, 17.601], [8.149, 0.969, 16.742], [4.602, 3.278, 25.094], [5.463, -0.362, 24.74], [7.99, 2.918, 24.078], [3.846, 9.198, 19.666], [2.376, 6.233, 21.567], [0.958, 4.982, 20.557], [5.233, 5.063, 18.862], [9.356, 1.423, 23.956], [10.229, 5.405, 19.012], [0.177, -0.027, 24.567], [8.89, 2.977, 16.331], [0.388, 0.885, 20.102], [6.799, -0.262, 23.114], [2.332, 8.088, 20.595], [10.061, 0.429, 16.241], [2.848, 6.971, 24.475], [1.659, -0.159, 23.046], [2.504, 3.742, 21.436], [1.265, 6.448, 23.268], [5.77, 8.392, 22.846], [0.302, 1.397, 22.368], [0.115, 4.72, 22.508], [0.807, 8.417, 23.383], [6.891, 9.214, 19.2], [0.374, 8.562, 16.596], [7.319, 0.87, 15.025], [5.208, 5.627, 15.623], [7.569, 4.958, 15.314], [3.809, 0.637, 17.554], [3.584, 3.772, 17.075], [1.925, -0.048, 16.037], [9.029, 4.313, 15.493], [3.494, -0.225, 16.321], [6.54, 7.416, 17.534], [6.157, 3.702, 21.139], [6.059, 4.499, 15.152], [9.636, 5.271, 16.548], [2.259, 4.235, 17.6], [1.075, 3.291, 17.524], [4.215, 6.708, 17.58], [7.976, 9.455, 17.021], [9.684, 4.173, 14.195], [1.862, 5.605, 16.888], [5.822, 3.982, 13.742], [2.867, 2.832, 12.227], [5.68, 1.627, 13.958], [0.629, 10.054, 16.856], [4.132, 0.381, 15.089], [0.152, 6.957, 21.15], [7.555, 8.391, 18.022]]}, "run_times": ["melt and quench of 2 cells with the learned potential PET-MAD, 64 runs (170 atoms): 2,454 to 5,757 s each on 4 vCPUs (AMD EPYC, Intel Xeon).", "r²SCAN relaxation, 128 runs (170 atoms): 108 to 1,222 s each on 16 vCPUs (AMD EPYC, Intel Xeon).", "HSE06 single point, 4 runs (170 atoms): 408 to 921 s each on 16 vCPUs (AMD EPYC, Intel Xeon)."]}